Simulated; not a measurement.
{"formula": "GdCuAl", "space_group": "P-62m", "property": "optical response and colour of a metal", "method": {"name": "r²SCAN", "program": "dft", "known_error": "In our tests on 21 metals, its reflectance near 633 nm missed the measured one by 4 percentage points in the median, but by 19 to 28 in copper, TiN and AuAl₂, and in an earlier test by 38 in VN."}, "notes": ["The spectrum is that of independent particles, without local fields or spin–orbit coupling. The free electrons' damping isn't calculated, but taken as 0.1 eV. The transitions between bands are smeared by 0.1 eV, and their lifetimes, which would smooth peaks and dips, are left out.", "A reflectance is a flat surface's at normal incidence, and the colour is that of its mirror reflection in daylight. They and ε are means over polarisations. The film is free-standing and has that mean ε, and the sunlight is AM1.5G. The sphere is far smaller than the wavelength, and a value for a range is a mean over photon energy.", "r²SCAN puts the filled d bands of Cu too high, so any transitions from them begin too low, in a true metal by some tenths of an eV. These are the figures of the magnetic order that is given, and can change much with that order. The plasma energy and colour can be far off if the moments are false. r²SCAN misplaces the f levels of Gd, so the transitions from or to them are unreliable.", "The lowest plasmon is taken as the first energy at which ε₁ rises through zero with an ε₂ under 2, or under 5 if that zero is sharp. The strongest peak of energy loss can lie far higher. Over 8 eV ε₁ often grazes zero, so the plasmon can be many eV wide, and another zero could have counted. Its energy hasn't been tested against measurement.", "The remaining notes are on the crystal's structure and ground state.", "r²SCAN can choose the wrong magnetic order in a metal."], "caution": "The crystal's structure or ground state is in some doubt; see the notes after the results.", "structure": {"cell": {"a": 6.957, "c": 4.143}, "sites": [["Gd", "3f", 0.4156, 0, 0], ["Cu", "1a", 0, 0, 0], ["Cu", "2d", "1/3", "2/3", 0.5], ["Al", "3g", 0.766, 0, 0.5]], "relaxed_in": "r²SCAN", "starting_structure": "a calculated one from the Materials Project"}, "values": {"unscreened_plasma_energy_of_free_electrons_eV": 3.18, "least_unscreened_plasma_energy_over_polarisations_eV": 2.95, "polarisation_of_plasmon_and_onset": "along c", "lowest_plasmon_eV": 14.06, "interband_onset_eV": null, "reflectance_percent": {"450 nm": 52, "550 nm": 54, "633 nm": 56, "650 nm": 55}, "permittivity_at_633_nm": {"ε1": -0.8, "ε2": 22}, "interband_ε2": {"0.5 eV": 41, "0.75 eV": 35, "1 eV": 39, "1.25 eV": 29, "1.5 eV": 28, "2 eV": 21, "3 eV": 11, "5 eV": 8.1}, "plasmonic_quality_−ε1/ε2_at_633_nm": 0.04, "colour_CIELAB": {"L*": 79, "a*": 0, "b*": 3, "C*": 3}, "sunlight_absorbed_by_an_opaque_piece_percent": 43, "daylight_through_a_10_nm_film_percent": 24, "width_of_hyperbolic_range_eV": 0.0, "absorption_of_a_small_sphere_in_water_um2_per_um3": {"400 to 700 nm": 17, "700 to 1350 nm": 5.0}, "mean_interband_ε2_from_800_to_2500_nm": 33}, "ground_state": {"method": "r²SCAN", "program": "dft", "energy_above_hull_meV_per_atom": 0, "magnetic_order": "ferromagnetic"}, "notes_on_the_results": {"notes": ["The free electrons' plasma energy is 3.18 eV (2.9 across c and 3.6 along c). The plasmon is given for light polarised along c, where the crystal conducts best. That polarisation's ε₁ first rises through zero at 0.70 eV, but with an ε₂ of 27 that is too damped to count as a plasmon. The lowest zero that is sharp, or has little loss, is the plasmon at 14.06 eV.", "For light polarised along c, the ε₂ of the transitions between bands is already over 1 at 0.3 eV, the lowest energy that is looked at, so no onset is given. A clear window, in which it stays under 1 just above the plasmon, is looked for only where the plasmon lies under 5 eV.", "At 633 nm, by axis, ε is −1.7 + 23i across c and 0.99 + 20i along c. Depending on the polarisation, it reflects 57% across c and 53% along c, a contrast of 5 points by the unrounded values.", "The absorption of a small sphere of it in water has no strong, clear peak between 0.5 and 5 eV, but rises to 63 μm² per μm³ by 5 eV. The sphere's plasmon needs ε₁ near −3.5 and a small ε₂.", "From 3.45 eV to 4.31 eV, ε₁ is negative for one polarisation and positive for another, and that is the widest of several such stretches. But to count as hyperbolic it has to be larger in size than ε₂ in both, and no such range is 0.05 eV wide. Within that stretch it comes nearest at 4.12 eV, where ε is −2.4 + 8.6i across c and 1.6 + 9.9i along c.", "The remaining notes are on the crystal's structure and ground state.", "Learned potentials relaxed some other structures of this formula and put them higher, and DFT didn't calculate them, so one may still be lower."]}, "run_times": {"this_property": ["r²SCAN single point with independent-particle optics (9 atoms, 576 k-points, 87 empty bands, spin-polarised): 60 min on 4 vCPUs (AMD EPYC)."]}}